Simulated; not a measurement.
{"formula": "TlBSe3", "space_group": "Cc", "property": "elastic stiffness", "method": {"name": "r²SCAN, from the stresses under strains of about 1% with the atoms relaxed, at 0 K", "program": "dft", "known_error": "In our tests of r²SCAN on semiconductors and insulators without moments, the bulk modulus was typically 6% from the measured one (167 crystals), and the shear modulus 4%, mostly too high (57)."}, "notes": ["The constants are the independent ones, in Voigt's notation, with x along a and y in the plane of a and b.", "The first three moduli are a polycrystal's, as Hill's means of Reuss's and Voigt's bounds, and they give the sound speeds and the Debye temperature. The hydrostatic bulk modulus is a single crystal's, in the limit of zero pressure. The minimum conductivity is Cahill's estimate of what vibrations alone would carry in the same solid fully disordered, at high temperature, and isn't the crystal's.", "An elastically stable crystal can still have unstable vibrations.", "The values leave out spin–orbit coupling."], "caution": "Some of these results are doubtful; see the notes after them.", "structure": {"cell": {"a": 7.366, "b": 12.324, "c": 6.207, "beta": 116.77}, "sites": [["Tl", "4a", 0, 0.169, 0], ["B", "4a", 0.0341, 0.4774, 0.5981], ["Se", "4a", 0.208, 0.4481, 0.9583], ["Se", "4a", 0.2748, 0.066, 0.5415], ["Se", "4a", 0.4214, 0.1643, 0.9096]], "relaxed_in": "r²SCAN", "starting_structure": "a measured one from the Crystallography Open Database"}, "values": {"bulk_modulus_GPa": 21.4, "shear_modulus_GPa": 9.9, "young_modulus_GPa": 25.8, "poisson_ratio": 0.3, "elastically_stable": true, "elastic_constants_GPa": {"C11": 33.9, "C12": 17.2, "C13": 14.7, "C22": 28.4, "C23": 5.5, "C33": 74.9, "C44": 5.4, "C55": 13.7, "C66": 9.5, "C15": -5.8, "C25": 0.6, "C35": -16.5, "C46": -3.1}, "density_g_per_cm3": 5.97, "hydrostatic_bulk_modulus_GPa": 19.2, "bulk_modulus_bounds_GPa": [19.2, 23.6], "shear_modulus_bounds_GPa": [7.5, 12.4], "universal_anisotropy_index": 3.5, "bulk_over_shear_modulus": 2.16, "young_moduli_along_x_y_z_GPa": [20.4, 18.6, 52.9], "linear_compressibilities_along_x_y_z_per_TPa": [16.1, 22.4, 13.4], "longitudinal_sound_speed_km_per_s": 2.41, "transverse_sound_speed_km_per_s": 1.29, "mean_sound_speed_km_per_s": 1.44, "debye_temperature_K": 146, "minimum_lattice_thermal_conductivity_W_per_m_K": 0.32}, "ground_state": {"method": "r²SCAN", "program": "dft", "energy_above_hull_meV_per_atom": 5, "magnetic_order": "none"}, "notes_on_the_results": {"notes": ["The crystal is so anisotropic that its polycrystal's shear modulus, and what follows from that, is only a rough guide.", "The remaining notes are on the crystal's structure and ground state.", "An estimate puts this formula's other structure higher. It rests on a stored DFT result in the DFT code's r²SCAN+rVV10, shifted by a fit to the scale of the DFT code's r²SCAN. Only the shift depends on a structure that a learned potential relaxed.", "Without spin–orbit coupling, a narrow gap in r²SCAN of a compound of Sb, Te, Hg or Tl can be too wide as well as too narrow."]}, "run_times": {"this_property": ["r²SCAN relaxation in a fixed cell for the elastic constants, 9 runs (10 atoms, 80 k-points): from 15 s (4 steps) to 76 s (6 steps) on 16 vCPUs, summing to 4.7 min."]}}